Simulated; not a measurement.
{"formula": "CoTaTe5", "space_group": "Cmcm", "property": "plasma frequency and Fermi velocity", "method": {"name": "r²SCAN+rVV10", "program": "The DFT code and BoltzTraP2 26.3.1", "known_error": "In our tests on 28 metals, its plasma frequencies missed the measured ones by 13% in the median and were mostly too high, most of all in the magnets Fe and FeSn, at 1.7 and 2.6 times the measured."}, "notes": ["BoltzTraP2 interpolated the bands from 288 irreducible k-points. The sums over the Fermi surface are at 300 K, without spin–orbit coupling. The plasma frequency is Drude's, unscreened. All electrons are taken to have one mean free path λ, which isn't calculated. Correlations that make electrons heavier are left out."], "structure": {"cell": {"a": 3.628, "b": 13.151, "c": 15.265}, "sites": [["Co", "4a", 0, 0, 0], ["Ta", "4c", 0, 0.4826, 0.25], ["Te", "4c", 0, 0.8219, 0.25], ["Te", "8f", 0, 0.0955, 0.1424], ["Te", "8f", 0, 0.3915, 0.071]], "relaxed_in": "r²SCAN+rVV10", "starting_structure": "a calculated one, made by putting other elements into a structure from the Materials Project or the Crystallography Open Database and relaxing it with the learned potential PET-OMat"}, "values": {"plasma_frequency_eV": 2.85, "rms_fermi_velocity_1e5_m_per_s": 4.52, "resistivity_times_mean_free_path_1e-16_ohm_m2": 28.3, "lowest_plasma_frequency_eV": 1.98, "highest_plasma_frequency_eV": 4.01, "resistivity_times_mean_free_path_along_best_axis_1e-16_ohm_m2": 15.4, "resistivity_times_mean_free_path_along_worst_axis_1e-16_ohm_m2": 53.8}, "ground_state": {"method": "r²SCAN+rVV10", "program": "dft", "energy_above_hull_meV_per_atom": 25, "magnetic_order": "none"}, "notes_on_the_results": {"notes": ["The plasma frequency is 4.01 eV along a, 2.09 along b and 1.98 along c, with a root mean square of 2.85. On their own k-mesh, these sums have 0.40 states per eV and atom at the Fermi level.", "The resistivity times λ is 15.4 × 10⁻¹⁶ Ω m² along a, 44.7 along b and 53.8 along c, with a harmonic mean of 28.3."]}, "run_times": {"this_property": ["r²SCAN+rVV10 single point with band energies, 5 runs (14 atoms, 225 k-points): from 19 s (bands at 68 k-points) to 45 s (bands at 320 k-points) on 16 vCPUs (AMD EPYC), summing to 2.6 min.", "BoltzTraP2, band interpolation and Boltzmann transport, 3 runs (14 atoms, 8 bands): from 3 s (68 irreducible k-points) to 3 s (288 irreducible k-points) on 4 vCPUs (AMD EPYC), summing to 9 s.", "Together these used 43 vCPU-minutes."]}}